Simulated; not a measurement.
{"formula": "GdMnTeO6", "space_group": "C2/c", "property": "Mössbauer parameters", "of": {"nucleus": "155Gd"}, "method": {"name": "r²SCAN", "program": "dft", "known_error": "In our tests its isomer shifts missed 17 measured ones by 0.02 mm/s on average, of a range of 0.7."}, "notes": ["The parameters are for atoms at rest. Velocities are for the γ ray of 86.5 keV. They are calculated without the U, on the structure and in the magnetic order that r²SCAN+U gave. The coupling is eQVzz, for the ground level's tabulated quadrupole moment Q of +1270 mb (Stone, IAEA, INDC(NDS)-0833, 2021).", "The isomer shift is against a source in SmPd₃, from the density at the nucleus by a straight line that is fitted to the measured shifts of 17 sites. Thirteen of those sites are in closely related silicides, and none is in an oxide. In our tests on three metals, Vzz was 0.4 to 1.6 times the measured one.", "Spin–orbit coupling is left out, which can move the gradients at and beside Gd and Te. In our tests it moved some heavy elements' by next to nothing, and Bi's in Bi₂Se₃ by over half.", "The gradients are those of the magnetic state, whose order, uneven filling of the orbitals or slight distortion can give a site a gradient or an asymmetry that the structure's symmetry forbids.", "The remaining notes are on the crystal's structure and ground state.", "In our tests on oxides, the gap in r²SCAN with a U missed measured ones by 0.5 eV on average, and was about as often too wide as too narrow.", "r²SCAN+U can choose the wrong magnetic order, or give one to a crystal that really has none.", "With a U, an order of the d orbitals can distort a crystal far more than it really does."], "caution": "The crystal's structure or ground state is in some doubt; see the notes after the results.", "values": {"sites": {"Gd": {"isomer_shift_mm_per_s": 0.55, "quadrupole_coupling_mm_per_s": -5.27, "Vzz_1e21_V_per_m2": -12.0, "asymmetry": 0.26, "Vzz_axis": "at 22° to its shortest bond (to O)"}}}, "structure": {"cell": {"a": 5.3, "b": 8.764, "c": 9.883, "beta": 91.49}, "sites": [["Gd", "4a", 0, 0, 0], ["Mn", "4e", 0, 0.3291, 0.25], ["Te", "4e", 0, 0.6659, 0.25], ["O", "8f", 0.1331, 0.4972, 0.3578], ["O", "8f", 0.1583, 0.1904, 0.8665], ["O", "8f", 0.1903, 0.1745, 0.3525]], "relaxed_in": "r²SCAN+U (U = 1.7 eV on Mn)", "starting_structure": "a calculated one from the Open Quantum Materials Database"}, "ground_state": {"method": "r²SCAN+U", "program": "dft", "energy_above_hull_meV_per_atom": 0, "magnetic_order": "ferromagnetic", "kind_of_order_is_decided_in_this_method": false}, "notes_on_the_results": {"notes": ["No hyperfine field is given, since in our tests at Eu and Gd its contact part was 3 to 8 times the whole measured field.", "The remaining notes are on the crystal's structure and ground state.", "The crystal's relaxation began in space group P-31c with 18 atoms in the primitive cell, and didn't keep that symmetry.", "The magnetic order is undecided, since the lowest states are too close to rank with confidence.", "The gap depends on the order: in r²SCAN+U and on the same k-points, another state, with opposed spins and no net moment, has a gap that is 0.16 eV wider.", "The electrons with a U may settle in several states, and this is the lowest that a search found in this cell."]}, "run_times": {"this_property": ["r²SCAN single point (18 atoms, 42 k-points, spin-polarised): 81 s on 4 vCPUs (Intel Xeon).", "r²SCAN single point (18 atoms, 180 k-points, spin-polarised): 62 s on 16 vCPUs (Intel Xeon).", "r²SCAN single point with electric field gradients (18 atoms, 180 k-points, spin-polarised): 73 s on 16 vCPUs (Intel Xeon).", "Together these used 41 vCPU-minutes."]}}